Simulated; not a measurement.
{"series": "N, at the vacancy that O65 leaves in a stack of amorphous HfO₂ on amorphous InGa₃Zn₂O₈, and in stacks made from the same glass, by the channel's share of In among In and Ga", "what_changes": "the channel's share of In among In and Ga, and with it the glass's own bonds and built-in field, as it rearranged when its cations were replaced. So a change between members is partly an accident of this small cell, and needn't have the sign of the mean over a film", "about": "These values are gathered from the members' own records, and the series may have further members that aren't given here. A pair of members is compared in the methods that have both. The methods disagree on it if two put it in opposite orders, each by more than any stated margin, and it's otherwise too close to tell if one is within that margin. Signs are counted likewise. A percentage is null where the mean size is within the margin. Agreement between methods doesn't show that they're right.", "quantities": [{"quantity": "the binding energy against the free atoms or radicals, in eV, with the Fermi level at mid-gap in the material that each member names", "methods_and_checks": ["Plane-wave PAW DFT, with waves that fade out about a cutoff of 510 eV and end at 561, the one k-point (¼, ¼, ¼) and 0.01 eV of Gaussian smearing. The meta-GGA r²SCAN and the screened hybrid HSE06 each relaxed all the atoms, at a fixed lattice. The learned potential PET-MAD proposed the forms. Each defect is in its lowest held charge, and a group such as OH is whole unless a note says otherwise. A layer's band edges are calculated apart, in the same functional on a k-mesh, and lined up by the potential at its inner atoms. They are the bulk material's, and lack a thin layer's confinement, though a monolayer's are those of the lone sheet. A crystal's have r²SCAN's shift from spin–orbit coupling, which nothing else has, and a glass's lie in the tails of its bands. Against 10 measured activation energies of H₂'s reaction with dangling bonds and of the H's loss, with zero-point terms, HSE06 was 0.35 eV off on average (16% of their size). That missed our marks, but beat predicting no change between like cases. The others' mean misses were: HISS 0.36 eV (17%), r²SCAN 0.39 eV (18%). At the Si and Ge of a channel, its barriers counted from H₂ in the gas were on average 0.33 eV too low (21%), and its energies to free an H atom 0.48 eV too high (18%). Some of the measured barriers count from H₂ dissolved in the oxide, which could move that first error by 0.1 eV (6%) either way. Those are all in Si, SiGe, SiC or SiO₂, and no other material's, passivant's or step's energy was checked. r²SCAN's anharmonic X–H stretches were on average 2.6% from 12 measured ones, some of them on free surfaces. That failed our check, as it did no better between like cases than predicting no change. Against 10 measured levels of dangling bonds at Si and SiC under SiO₂, HSE06 was 0.58 eV off on average (28% of the gap). That failed our check, as it did no better between like cases than predicting no change. On Si its +1/0 levels were on average 0.31 eV too low (28%), and its 0/−1 levels 0.13 eV too high (12%). On SiC those of a C adatom over a second-layer C, which may not be the measured centre, were 2.01 eV too high (62%). Against 46 measured levels of main-group defects in bulk crystals, placed in the middle of such stacks' channels, HSE06 gave a value for 43, and was 0.13 eV off on average (7% of the gap). That missed our marks, but beat predicting no change between like cases. Against 24 measured levels of transition metals placed likewise, HSE06 was 0.18 eV off on average (13% of the gap). That passed our check. Against 9 measured levels in insulators, which are less surely assigned, HSE06 gave a value for 7, and was 0.54 eV off on average (8% of the insulator's calculated gap), mostly too low. That missed our marks, but beat predicting no change between like cases. Against 36 measured valence offsets at insulators, HSE06 was 0.73 eV off on average (36% of their size), mostly too low. That missed our marks, but beat predicting no change between like cases. HSE06's isotropic hyperfine couplings were a median of 22% from 9 measured ones. That missed our marks, but beat predicting no change between like cases."], "members": [{"member": "25%: a vacancy of O, with amorphous InGa₃Zn₂O₈", "note": "At mid-gap HSE06 has the charge +2 when bare, and +4 with the passivant. Bare: In r²SCAN charge +2 lies 2.40 eV lower, by its relaxation alone, once the defect has moved to a site nearby, which isn't counted here. Bare: In charge +1 the atoms ended in different forms in HSE06 and r²SCAN, so part of their difference is one of structure. With the passivant: In HSE06 these atoms have left their sites in the clean stack, by up to 2.4 Å: in charge +5, O218 and O250; in charge +4, Zn42, O218 and O250; in charge +3, Zn42 and O250. The energies and levels of such a charge include that rearrangement. With the passivant: In HSE06's charge +5, +4 and +3 the stack has rebonded well beyond the defect, and an atom over 5 Å away has moved by over 1 Å. Its energy and levels include that rearrangement. "}, {"member": "75%: a vacancy of O, with amorphous In₃GaZn₂O₈", "note": "At mid-gap HSE06 has the charge +2 when bare, and +4 with the passivant. In HSE06's charge +4 the passivated vacancy has moved or spread, by the test that the bare one has. Such a charge's energies and levels include that rearrangement. With the passivant: In HSE06 these atoms have left their sites in the clean stack, by up to 2.3 Å: in charge +5 and +4, N261 and O121; in charge +3, +2 and +1, N261. The energies and levels of such a charge include that rearrangement. ", "HSE06": 2.06, "HISS": 1.72, "r²SCAN": 1.66}]}, {"quantity": "the energy that passivation takes up, in eV, with atoms exchanged with their elements and the Fermi level at mid-gap in the material that each member names", "methods_and_checks": ["Plane-wave PAW DFT, with waves that fade out about a cutoff of 510 eV and end at 561, the one k-point (¼, ¼, ¼) and 0.01 eV of Gaussian smearing. The meta-GGA r²SCAN and the screened hybrid HSE06 each relaxed all the atoms, at a fixed lattice. The learned potential PET-MAD proposed the forms. Each defect is in its lowest held charge, and a group such as OH is whole unless a note says otherwise. A layer's band edges are calculated apart, in the same functional on a k-mesh, and lined up by the potential at its inner atoms. They are the bulk material's, and lack a thin layer's confinement, though a monolayer's are those of the lone sheet. A crystal's have r²SCAN's shift from spin–orbit coupling, which nothing else has, and a glass's lie in the tails of its bands. Against 10 measured activation energies of H₂'s reaction with dangling bonds and of the H's loss, with zero-point terms, HSE06 was 0.35 eV off on average (16% of their size). That missed our marks, but beat predicting no change between like cases. The others' mean misses were: HISS 0.36 eV (17%), r²SCAN 0.39 eV (18%). At the Si and Ge of a channel, its barriers counted from H₂ in the gas were on average 0.33 eV too low (21%), and its energies to free an H atom 0.48 eV too high (18%). Some of the measured barriers count from H₂ dissolved in the oxide, which could move that first error by 0.1 eV (6%) either way. Those are all in Si, SiGe, SiC or SiO₂, and no other material's, passivant's or step's energy was checked. r²SCAN's anharmonic X–H stretches were on average 2.6% from 12 measured ones, some of them on free surfaces. That failed our check, as it did no better between like cases than predicting no change. Against 10 measured levels of dangling bonds at Si and SiC under SiO₂, HSE06 was 0.58 eV off on average (28% of the gap). That failed our check, as it did no better between like cases than predicting no change. On Si its +1/0 levels were on average 0.31 eV too low (28%), and its 0/−1 levels 0.13 eV too high (12%). On SiC those of a C adatom over a second-layer C, which may not be the measured centre, were 2.01 eV too high (62%). Against 46 measured levels of main-group defects in bulk crystals, placed in the middle of such stacks' channels, HSE06 gave a value for 43, and was 0.13 eV off on average (7% of the gap). That missed our marks, but beat predicting no change between like cases. Against 24 measured levels of transition metals placed likewise, HSE06 was 0.18 eV off on average (13% of the gap). That passed our check. Against 9 measured levels in insulators, which are less surely assigned, HSE06 gave a value for 7, and was 0.54 eV off on average (8% of the insulator's calculated gap), mostly too low. That missed our marks, but beat predicting no change between like cases. Against 36 measured valence offsets at insulators, HSE06 was 0.73 eV off on average (36% of their size), mostly too low. That missed our marks, but beat predicting no change between like cases. HSE06's isotropic hyperfine couplings were a median of 22% from 9 measured ones. That missed our marks, but beat predicting no change between like cases."], "members": [{"member": "25%: a vacancy of O, with amorphous InGa₃Zn₂O₈", "note": "At mid-gap HSE06 has the charge +2 when bare, and +4 with the passivant. Bare: In r²SCAN charge +2 lies 2.40 eV lower, by its relaxation alone, once the defect has moved to a site nearby, which isn't counted here. Bare: In charge +1 the atoms ended in different forms in HSE06 and r²SCAN, so part of their difference is one of structure. With the passivant: In HSE06 these atoms have left their sites in the clean stack, by up to 2.4 Å: in charge +5, O218 and O250; in charge +4, Zn42, O218 and O250; in charge +3, Zn42 and O250. The energies and levels of such a charge include that rearrangement. With the passivant: In HSE06's charge +5, +4 and +3 the stack has rebonded well beyond the defect, and an atom over 5 Å away has moved by over 1 Å. Its energy and levels include that rearrangement. ", "r²SCAN": 1.12}, {"member": "75%: a vacancy of O, with amorphous In₃GaZn₂O₈", "note": "At mid-gap HSE06 has the charge +2 when bare, and +4 with the passivant. In HSE06's charge +4 the passivated vacancy has moved or spread, by the test that the bare one has. Such a charge's energies and levels include that rearrangement. With the passivant: In HSE06 these atoms have left their sites in the clean stack, by up to 2.3 Å: in charge +5 and +4, N261 and O121; in charge +3, +2 and +1, N261. The energies and levels of such a charge include that rearrangement. ", "HSE06": 2.85, "HISS": 2.97, "r²SCAN": 3.13}]}, {"quantity": "the level +5/+4 with the passivant, in eV over the valence edge of the material that each member names", "methods_and_checks": ["Plane-wave PAW DFT, with waves that fade out about a cutoff of 510 eV and end at 561, the one k-point (¼, ¼, ¼) and 0.01 eV of Gaussian smearing. The meta-GGA r²SCAN and the screened hybrid HSE06 each relaxed all the atoms, at a fixed lattice. The learned potential PET-MAD proposed the forms. Each defect is in its lowest held charge, and a group such as OH is whole unless a note says otherwise. A layer's band edges are calculated apart, in the same functional on a k-mesh, and lined up by the potential at its inner atoms. They are the bulk material's, and lack a thin layer's confinement, though a monolayer's are those of the lone sheet. A crystal's have r²SCAN's shift from spin–orbit coupling, which nothing else has, and a glass's lie in the tails of its bands. Against 10 measured activation energies of H₂'s reaction with dangling bonds and of the H's loss, with zero-point terms, HSE06 was 0.35 eV off on average (16% of their size). That missed our marks, but beat predicting no change between like cases. The others' mean misses were: HISS 0.36 eV (17%), r²SCAN 0.39 eV (18%). At the Si and Ge of a channel, its barriers counted from H₂ in the gas were on average 0.33 eV too low (21%), and its energies to free an H atom 0.48 eV too high (18%). Some of the measured barriers count from H₂ dissolved in the oxide, which could move that first error by 0.1 eV (6%) either way. Those are all in Si, SiGe, SiC or SiO₂, and no other material's, passivant's or step's energy was checked. r²SCAN's anharmonic X–H stretches were on average 2.6% from 12 measured ones, some of them on free surfaces. That failed our check, as it did no better between like cases than predicting no change. Against 10 measured levels of dangling bonds at Si and SiC under SiO₂, HSE06 was 0.58 eV off on average (28% of the gap). That failed our check, as it did no better between like cases than predicting no change. On Si its +1/0 levels were on average 0.31 eV too low (28%), and its 0/−1 levels 0.13 eV too high (12%). On SiC those of a C adatom over a second-layer C, which may not be the measured centre, were 2.01 eV too high (62%). Against 46 measured levels of main-group defects in bulk crystals, placed in the middle of such stacks' channels, HSE06 gave a value for 43, and was 0.13 eV off on average (7% of the gap). That missed our marks, but beat predicting no change between like cases. Against 24 measured levels of transition metals placed likewise, HSE06 was 0.18 eV off on average (13% of the gap). That passed our check. Against 9 measured levels in insulators, which are less surely assigned, HSE06 gave a value for 7, and was 0.54 eV off on average (8% of the insulator's calculated gap), mostly too low. That missed our marks, but beat predicting no change between like cases. Against 36 measured valence offsets at insulators, HSE06 was 0.73 eV off on average (36% of their size), mostly too low. That missed our marks, but beat predicting no change between like cases. HSE06's isotropic hyperfine couplings were a median of 22% from 9 measured ones. That missed our marks, but beat predicting no change between like cases."], "members": [{"member": "25%: a vacancy of O, with amorphous InGa₃Zn₂O₈", "note": "Bare: In r²SCAN charge +2 lies 2.40 eV lower, by its relaxation alone, once the defect has moved to a site nearby, which isn't counted here. Bare: In charge +1 the atoms ended in different forms in HSE06 and r²SCAN, so part of their difference is one of structure. With the passivant: In HSE06 these atoms have left their sites in the clean stack, by up to 2.4 Å: in charge +5, O218 and O250; in charge +4, Zn42, O218 and O250; in charge +3, Zn42 and O250. The energies and levels of such a charge include that rearrangement. With the passivant: In HSE06's charge +5, +4 and +3 the stack has rebonded well beyond the defect, and an atom over 5 Å away has moved by over 1 Å. Its energy and levels include that rearrangement. "}, {"member": "75%: a vacancy of O, with amorphous In₃GaZn₂O₈", "note": "In HSE06's charge +4 the passivated vacancy has moved or spread, by the test that the bare one has. Such a charge's energies and levels include that rearrangement. With the passivant: In HSE06 these atoms have left their sites in the clean stack, by up to 2.3 Å: in charge +5 and +4, N261 and O121; in charge +3, +2 and +1, N261. The energies and levels of such a charge include that rearrangement. ", "HSE06": 1.07, "HISS": 1.3, "TASK": 0.28}]}, {"quantity": "the level +4/+3 with the passivant, in eV over the valence edge of the material that each member names", "methods_and_checks": ["Plane-wave PAW DFT, with waves that fade out about a cutoff of 510 eV and end at 561, the one k-point (¼, ¼, ¼) and 0.01 eV of Gaussian smearing. The meta-GGA r²SCAN and the screened hybrid HSE06 each relaxed all the atoms, at a fixed lattice. The learned potential PET-MAD proposed the forms. Each defect is in its lowest held charge, and a group such as OH is whole unless a note says otherwise. A layer's band edges are calculated apart, in the same functional on a k-mesh, and lined up by the potential at its inner atoms. They are the bulk material's, and lack a thin layer's confinement, though a monolayer's are those of the lone sheet. A crystal's have r²SCAN's shift from spin–orbit coupling, which nothing else has, and a glass's lie in the tails of its bands. Against 10 measured activation energies of H₂'s reaction with dangling bonds and of the H's loss, with zero-point terms, HSE06 was 0.35 eV off on average (16% of their size). That missed our marks, but beat predicting no change between like cases. The others' mean misses were: HISS 0.36 eV (17%), r²SCAN 0.39 eV (18%). At the Si and Ge of a channel, its barriers counted from H₂ in the gas were on average 0.33 eV too low (21%), and its energies to free an H atom 0.48 eV too high (18%). Some of the measured barriers count from H₂ dissolved in the oxide, which could move that first error by 0.1 eV (6%) either way. Those are all in Si, SiGe, SiC or SiO₂, and no other material's, passivant's or step's energy was checked. r²SCAN's anharmonic X–H stretches were on average 2.6% from 12 measured ones, some of them on free surfaces. That failed our check, as it did no better between like cases than predicting no change. Against 10 measured levels of dangling bonds at Si and SiC under SiO₂, HSE06 was 0.58 eV off on average (28% of the gap). That failed our check, as it did no better between like cases than predicting no change. On Si its +1/0 levels were on average 0.31 eV too low (28%), and its 0/−1 levels 0.13 eV too high (12%). On SiC those of a C adatom over a second-layer C, which may not be the measured centre, were 2.01 eV too high (62%). Against 46 measured levels of main-group defects in bulk crystals, placed in the middle of such stacks' channels, HSE06 gave a value for 43, and was 0.13 eV off on average (7% of the gap). That missed our marks, but beat predicting no change between like cases. Against 24 measured levels of transition metals placed likewise, HSE06 was 0.18 eV off on average (13% of the gap). That passed our check. Against 9 measured levels in insulators, which are less surely assigned, HSE06 gave a value for 7, and was 0.54 eV off on average (8% of the insulator's calculated gap), mostly too low. That missed our marks, but beat predicting no change between like cases. Against 36 measured valence offsets at insulators, HSE06 was 0.73 eV off on average (36% of their size), mostly too low. That missed our marks, but beat predicting no change between like cases. HSE06's isotropic hyperfine couplings were a median of 22% from 9 measured ones. That missed our marks, but beat predicting no change between like cases."], "members": [{"member": "25%: a vacancy of O, with amorphous InGa₃Zn₂O₈", "note": "In HSE06 these two charges are never the lowest together. Bare: In r²SCAN charge +2 lies 2.40 eV lower, by its relaxation alone, once the defect has moved to a site nearby, which isn't counted here. Bare: In charge +1 the atoms ended in different forms in HSE06 and r²SCAN, so part of their difference is one of structure. With the passivant: In HSE06 these atoms have left their sites in the clean stack, by up to 2.4 Å: in charge +5, O218 and O250; in charge +4, Zn42, O218 and O250; in charge +3, Zn42 and O250. The energies and levels of such a charge include that rearrangement. With the passivant: In HSE06's charge +5, +4 and +3 the stack has rebonded well beyond the defect, and an atom over 5 Å away has moved by over 1 Å. Its energy and levels include that rearrangement. ", "HSE06": 1.92, "HISS": 2.46, "TASK": 1.1, "r²SCAN": 1.03}, {"member": "75%: a vacancy of O, with amorphous In₃GaZn₂O₈", "note": "In HSE06 these two charges are never the lowest together. In HSE06's charge +4 the passivated vacancy has moved or spread, by the test that the bare one has. Such a charge's energies and levels include that rearrangement. With the passivant: In HSE06 these atoms have left their sites in the clean stack, by up to 2.3 Å: in charge +5 and +4, N261 and O121; in charge +3, +2 and +1, N261. The energies and levels of such a charge include that rearrangement. ", "HSE06": 1.54, "TASK": 0.07, "r²SCAN": 0.48}]}, {"quantity": "the level +1/0 with the passivant, in eV over the valence edge of the material that each member names", "methods_and_checks": ["Plane-wave PAW DFT, with waves that fade out about a cutoff of 510 eV and end at 561, the one k-point (¼, ¼, ¼) and 0.01 eV of Gaussian smearing. The meta-GGA r²SCAN and the screened hybrid HSE06 each relaxed all the atoms, at a fixed lattice. The learned potential PET-MAD proposed the forms. Each defect is in its lowest held charge, and a group such as OH is whole unless a note says otherwise. A layer's band edges are calculated apart, in the same functional on a k-mesh, and lined up by the potential at its inner atoms. They are the bulk material's, and lack a thin layer's confinement, though a monolayer's are those of the lone sheet. A crystal's have r²SCAN's shift from spin–orbit coupling, which nothing else has, and a glass's lie in the tails of its bands. Against 10 measured activation energies of H₂'s reaction with dangling bonds and of the H's loss, with zero-point terms, HSE06 was 0.35 eV off on average (16% of their size). That missed our marks, but beat predicting no change between like cases. The others' mean misses were: HISS 0.36 eV (17%), r²SCAN 0.39 eV (18%). At the Si and Ge of a channel, its barriers counted from H₂ in the gas were on average 0.33 eV too low (21%), and its energies to free an H atom 0.48 eV too high (18%). Some of the measured barriers count from H₂ dissolved in the oxide, which could move that first error by 0.1 eV (6%) either way. Those are all in Si, SiGe, SiC or SiO₂, and no other material's, passivant's or step's energy was checked. r²SCAN's anharmonic X–H stretches were on average 2.6% from 12 measured ones, some of them on free surfaces. That failed our check, as it did no better between like cases than predicting no change. Against 10 measured levels of dangling bonds at Si and SiC under SiO₂, HSE06 was 0.58 eV off on average (28% of the gap). That failed our check, as it did no better between like cases than predicting no change. On Si its +1/0 levels were on average 0.31 eV too low (28%), and its 0/−1 levels 0.13 eV too high (12%). On SiC those of a C adatom over a second-layer C, which may not be the measured centre, were 2.01 eV too high (62%). Against 46 measured levels of main-group defects in bulk crystals, placed in the middle of such stacks' channels, HSE06 gave a value for 43, and was 0.13 eV off on average (7% of the gap). That missed our marks, but beat predicting no change between like cases. Against 24 measured levels of transition metals placed likewise, HSE06 was 0.18 eV off on average (13% of the gap). That passed our check. Against 9 measured levels in insulators, which are less surely assigned, HSE06 gave a value for 7, and was 0.54 eV off on average (8% of the insulator's calculated gap), mostly too low. That missed our marks, but beat predicting no change between like cases. Against 36 measured valence offsets at insulators, HSE06 was 0.73 eV off on average (36% of their size), mostly too low. That missed our marks, but beat predicting no change between like cases. HSE06's isotropic hyperfine couplings were a median of 22% from 9 measured ones. That missed our marks, but beat predicting no change between like cases."], "members": [{"member": "25%: a vacancy of O, with amorphous InGa₃Zn₂O₈", "note": "In HSE06 these two charges are never the lowest together. Bare: In r²SCAN charge +2 lies 2.40 eV lower, by its relaxation alone, once the defect has moved to a site nearby, which isn't counted here. Bare: In charge +1 the atoms ended in different forms in HSE06 and r²SCAN, so part of their difference is one of structure. With the passivant: In HSE06 these atoms have left their sites in the clean stack, by up to 2.4 Å: in charge +5, O218 and O250; in charge +4, Zn42, O218 and O250; in charge +3, Zn42 and O250. The energies and levels of such a charge include that rearrangement. With the passivant: In HSE06's charge +5, +4 and +3 the stack has rebonded well beyond the defect, and an atom over 5 Å away has moved by over 1 Å. Its energy and levels include that rearrangement. ", "HISS": 1.95, "TASK": 0.44, "r²SCAN": 0.5}, {"member": "75%: a vacancy of O, with amorphous In₃GaZn₂O₈", "note": "In HSE06 these two charges are never the lowest together. In HSE06's charge +4 the passivated vacancy has moved or spread, by the test that the bare one has. Such a charge's energies and levels include that rearrangement. With the passivant: In HSE06 these atoms have left their sites in the clean stack, by up to 2.3 Å: in charge +5 and +4, N261 and O121; in charge +3, +2 and +1, N261. The energies and levels of such a charge include that rearrangement. ", "HSE06": 1.46, "TASK": 0.04, "r²SCAN": 0.34}]}, {"quantity": "the level 0/−1 with the passivant, in eV over the valence edge of the material that each member names", "methods_and_checks": ["Plane-wave PAW DFT, with waves that fade out about a cutoff of 510 eV and end at 561, the one k-point (¼, ¼, ¼) and 0.01 eV of Gaussian smearing. The meta-GGA r²SCAN and the screened hybrid HSE06 each relaxed all the atoms, at a fixed lattice. The learned potential PET-MAD proposed the forms. Each defect is in its lowest held charge, and a group such as OH is whole unless a note says otherwise. A layer's band edges are calculated apart, in the same functional on a k-mesh, and lined up by the potential at its inner atoms. They are the bulk material's, and lack a thin layer's confinement, though a monolayer's are those of the lone sheet. A crystal's have r²SCAN's shift from spin–orbit coupling, which nothing else has, and a glass's lie in the tails of its bands. Against 10 measured activation energies of H₂'s reaction with dangling bonds and of the H's loss, with zero-point terms, HSE06 was 0.35 eV off on average (16% of their size). That missed our marks, but beat predicting no change between like cases. The others' mean misses were: HISS 0.36 eV (17%), r²SCAN 0.39 eV (18%). At the Si and Ge of a channel, its barriers counted from H₂ in the gas were on average 0.33 eV too low (21%), and its energies to free an H atom 0.48 eV too high (18%). Some of the measured barriers count from H₂ dissolved in the oxide, which could move that first error by 0.1 eV (6%) either way. Those are all in Si, SiGe, SiC or SiO₂, and no other material's, passivant's or step's energy was checked. r²SCAN's anharmonic X–H stretches were on average 2.6% from 12 measured ones, some of them on free surfaces. That failed our check, as it did no better between like cases than predicting no change. Against 10 measured levels of dangling bonds at Si and SiC under SiO₂, HSE06 was 0.58 eV off on average (28% of the gap). That failed our check, as it did no better between like cases than predicting no change. On Si its +1/0 levels were on average 0.31 eV too low (28%), and its 0/−1 levels 0.13 eV too high (12%). On SiC those of a C adatom over a second-layer C, which may not be the measured centre, were 2.01 eV too high (62%). Against 46 measured levels of main-group defects in bulk crystals, placed in the middle of such stacks' channels, HSE06 gave a value for 43, and was 0.13 eV off on average (7% of the gap). That missed our marks, but beat predicting no change between like cases. Against 24 measured levels of transition metals placed likewise, HSE06 was 0.18 eV off on average (13% of the gap). That passed our check. Against 9 measured levels in insulators, which are less surely assigned, HSE06 gave a value for 7, and was 0.54 eV off on average (8% of the insulator's calculated gap), mostly too low. That missed our marks, but beat predicting no change between like cases. Against 36 measured valence offsets at insulators, HSE06 was 0.73 eV off on average (36% of their size), mostly too low. That missed our marks, but beat predicting no change between like cases. HSE06's isotropic hyperfine couplings were a median of 22% from 9 measured ones. That missed our marks, but beat predicting no change between like cases."], "members": [{"member": "25%: a vacancy of O, with amorphous InGa₃Zn₂O₈", "note": "Bare: In r²SCAN charge +2 lies 2.40 eV lower, by its relaxation alone, once the defect has moved to a site nearby, which isn't counted here. Bare: In charge +1 the atoms ended in different forms in HSE06 and r²SCAN, so part of their difference is one of structure. With the passivant: In HSE06 these atoms have left their sites in the clean stack, by up to 2.4 Å: in charge +5, O218 and O250; in charge +4, Zn42, O218 and O250; in charge +3, Zn42 and O250. The energies and levels of such a charge include that rearrangement. With the passivant: In HSE06's charge +5, +4 and +3 the stack has rebonded well beyond the defect, and an atom over 5 Å away has moved by over 1 Å. Its energy and levels include that rearrangement. ", "HSE06": 1.76, "HISS": 2.33, "TASK": 1.04, "r²SCAN": 0.98}, {"member": "75%: a vacancy of O, with amorphous In₃GaZn₂O₈", "note": "In HSE06 these two charges are never the lowest together. In HSE06's charge +4 the passivated vacancy has moved or spread, by the test that the bare one has. Such a charge's energies and levels include that rearrangement. With the passivant: In HSE06 these atoms have left their sites in the clean stack, by up to 2.3 Å: in charge +5 and +4, N261 and O121; in charge +3, +2 and +1, N261. The energies and levels of such a charge include that rearrangement. ", "HSE06": 1.73, "HISS": 2.39, "TASK": 0.81, "r²SCAN": 0.92}], "agreement": {"margin": 0.05, "HISS against HSE06": {"on_each_member's_sign": {"agree": 2, "disagree": 0}, "on_each_pair's_order": {"agree": 0, "disagree": 0, "too_close_to_tell": 1}, "mean_difference": 0.615, "mean_absolute_difference_as_percent_of_the_mean_size": 35.2, "mean_absolute_difference_in_changes_between_members_as_percent_of_their_mean_size": null}, "TASK against HSE06": {"on_each_member's_sign": {"agree": 2, "disagree": 0}, "on_each_pair's_order": {"agree": 0, "disagree": 0, "too_close_to_tell": 1}, "mean_difference": -0.82, "mean_absolute_difference_as_percent_of_the_mean_size": 47.0, "mean_absolute_difference_in_changes_between_members_as_percent_of_their_mean_size": null}, "r²SCAN against HSE06": {"on_each_member's_sign": {"agree": 2, "disagree": 0}, "on_each_pair's_order": {"agree": 0, "disagree": 0, "too_close_to_tell": 1}, "mean_difference": -0.795, "mean_absolute_difference_as_percent_of_the_mean_size": 45.6, "mean_absolute_difference_in_changes_between_members_as_percent_of_their_mean_size": null}}}]}